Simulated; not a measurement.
{"formula": "CaCd2Sb2", "space_group": "P-3m1", "property": "dielectric response", "method": {"name": "r²SCAN perturbation theory for the field, and r²SCAN+rVV10 finite displacements for the vibrations, at 0 K", "program": "dft", "known_error": "In our tests against measurements, in r²SCAN, electronic permittivities of main-group and closed-shell compounds were typically 4% too high (65 crystals), and static ones from 20 to 40 were 16% off (20, mostly measured at room temperature)."}, "notes": ["In our tests on crystals that have gaps under 1.5 eV and no Pb or Bi, the electronic permittivity was up to 40% off.", "The indices and the reflectance, at normal incidence, hold well below the gap and above the vibrations, and the polarisability is by Clausius and Mossotti's relation. A single permittivity is a mean over directions, and the single index and the reflectance follow from the mean electronic permittivity. The principal indices are listed lowest first, and the birefringence is their spread.", "Tensors have x along a and y in the plane of a and b, and a Born tensor is that of the atom at its site's listed position, with a row for each direction of the field.", "The listed frequencies are harmonic, at Γ and transverse, with each degenerate set given once. Stability away from Γ wasn't calculated.", "The values leave out spin–orbit coupling.", "The remaining notes are on the crystal's structure and ground state.", "Without spin–orbit coupling, a narrow gap in r²SCAN+rVV10 of a compound of Sb, Te, Hg or Tl can be too wide as well as too narrow.", "With spin–orbit coupling a gap in r²SCAN+rVV10 is usually too narrow, so it needn't be nearer the real one than the gap without."], "caution": "Some of these results are doubtful; see the notes after them.", "values": {"static_permittivity": 21.9, "electronic_permittivity": 13.4, "ionic_permittivity": 8.55, "refractive_index": 3.66, "principal_refractive_indices": [3.55, 3.711, 3.711], "birefringence": 0.16, "reflectance_below_the_gap": 0.326, "electronic_polarisability_Å3_per_formula_unit": 27.3, "static_permittivity_tensor": [[21.4, 0, 0], [0, 21.4, 0], [0, 0, 23.1]], "electronic_permittivity_tensor": [[13.8, 0, 0], [0, 13.8, 0], [0, 0, 12.6]], "born_charges_e": [{"site": "Ca", "mean": 2.88, "tensor": [[2.66, 0, 0], [0, 2.66, 0], [0, 0, 3.32]]}, {"site": "Cd", "mean": 2.07, "tensor": [[2.22, 0, 0], [0, 2.22, 0], [0, 0, 1.78]]}, {"site": "Sb", "mean": -3.51, "tensor": [[-3.54, 0, 0], [0, -3.54, 0], [0, 0, -3.44]]}], "infrared_active_frequencies_cm-1": [115, 120, 150, 171], "permittivity_that_each_adds": [0.52, 2.77, 4.54, 0.72], "other_optical_frequencies_cm-1": [49, 86, 129, 139], "highest_polar_longitudinal_frequency_cm-1": 194}, "structure": {"cell": {"a": 4.656, "c": 7.568}, "sites": [["Ca", "1a", 0, 0, 0], ["Cd", "2d", "1/3", "2/3", 0.3706], ["Sb", "2d", "1/3", "2/3", 0.7633]], "relaxed_in": "r²SCAN+rVV10", "starting_structure": "a measured one from the Crystallography Open Database"}, "ground_state": {"method": "r²SCAN+rVV10", "program": "dft", "energy_above_hull_meV_per_atom": 0, "magnetic_order": "none"}, "notes_on_the_results": {"notes": ["The least direct gap is only 0.63 eV in r²SCAN+rVV10, whose gaps are usually too narrow, so the electronic permittivity and the figures that grow with it may be too large. In our tests r²SCAN's ε∞ was 7% above measurement in GaAs, but 29% in Cu₂O, whose band edge has d states.", "Of the 8.55 that the ions add to the mean permittivity, 4.54 comes from the vibration at 150 cm⁻¹ (kinetic energy 61% Ca and 32% Sb), 2.77 from that at 120 cm⁻¹ (52% Sb and 43% Cd) and 0.72 from that at 171 cm⁻¹ (87% Ca and 12% Cd). The lowest vibration that adds 0.1 or more is at 115 cm⁻¹ (49% Cd, 31% Ca and 20% Sb), and adds 0.52. The polar vibrations' mean frequency, weighted by what each adds and taken over inverse squares, is 136 cm⁻¹.", "The lowest optical vibration's kinetic energy is 53% Cd and 47% Sb, and the highest one's 87% Ca and 12% Cd.", "The structure's symmetry forbids piezoelectricity."]}, "run_times": {"this_property": ["r²SCAN+rVV10 finite-difference Γ-point phonons with their ground state (5 atoms, 320 k-points): 18 s on 16 vCPUs (AMD EPYC).", "r²SCAN DFPT permittivity and Born charges with their ground state (5 atoms, 320 k-points, further k-points of its own for the field's response): 33 s on 16 vCPUs (AMD EPYC).", "Together these used 14 vCPU-minutes."]}}